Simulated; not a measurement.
{"formula": "Nd2Te3", "space_group": "Pnma", "property": "an insulator's quasiparticle gap, as photoemission measures it", "method": {"name": "G₀W₀, starting from the crystal as relaxed in r²SCAN+rVV10", "program": "dft", "settings": {"start": "PBE"}, "in_general": "One step of many-body perturbation theory corrects a starting functional's band edges for screened exchange and correlation. Excitons, phonons and spin–orbit coupling, which usually lower absorption edges, are left out. Started from r²SCAN it averaged 0.1 eV above 24 simple solids' measured gaps, and started from HSE06 0.3, scattering by 0.2. From r²SCAN, shallow filled d levels left gaps too narrow, by 1.4 eV in CuCl and 0.5 in ZnO, probably partly because our basis is incomplete. The DFT code calculates the quasiparticle levels. Our own scripts extrapolate them in plane waves and k-points, interpolate the corrections onto the crystal's denser bands, and for heavy atoms may estimate spin–orbit coupling from its effect in r²SCAN.", "caveats": ["Our PAW files hold the 4f electrons of Nd in the core, as those of a trivalent ion, so its 4f moments and levels are left out unless a method treats that shell by name."]}, "structure": {"cell": {"a": 12.294, "b": 4.411, "c": 11.982}, "sites": [["Nd", "4c", 0.0166, 0.25, 0.1874], ["Nd", "4c", 0.1961, 0.25, 0.4985], ["Te", "4c", 0.1193, 0.25, 0.9428], ["Te", "4c", 0.2748, 0.25, 0.1982], ["Te", "4c", 0.4569, 0.25, 0.8764]], "relaxed_in": "r²SCAN+rVV10", "starting_structure": "a measured one from the Crystallography Open Database"}, "values": {"band_gap_by_G₀W₀_from_PBE_in_eV": null, "least_direct_gap_by_G₀W₀_from_PBE_in_eV": null, "excess_of_the_least_direct_gap_over_the_band_gap_by_G₀W₀_from_PBE_in_eV": null}, "notes_on_the_results": {"notes": ["G₀W₀ from PBE: no result, since PBE leaves this crystal with no gap, or one under 0.1 eV, and so would screen it as a metal. It counts as no value, but on 4 k-points and with nothing extrapolated, the start's gap was 0.05 eV, and G₀W₀'s was −0.07."]}, "run_times": {"this_calculation": ["G₀W₀@PBE quasiparticle energies with their ground state (20 atoms, 4 k-points, 1,615 bands, 100 eV screening cutoff): 8.4 min on 16 vCPUs (Intel Xeon)."]}}